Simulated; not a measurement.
{"formula": "VMn2As4", "space_group": "C2/m", "property": "altermagnetism and spin splitting", "method": {"name": "r²SCAN", "program": "dft", "known_error": "Its classing of a given order agreed with a second analysis for all 137 antiferromagnets in our tests, so it is as sure as the calculated order and structure."}, "notes": ["The remaining notes are on the crystal's structure and ground state.", "r²SCAN can give a metal moments that are too large, or that the real one lacks, and can choose the wrong order."], "caution": "The crystal's structure or ground state is in some doubt; see the notes after the results.", "structure": {"cell": {"a": 12.738, "b": 3.463, "c": 6.214, "beta": 114.47}, "sites": [["V", "2a", 0, 0, 0], ["Mn", "4i", 0.2495, 0, 0.2821], ["As", "4i", 0.148, 0, 0.8327], ["As", "4i", 0.3902, 0, 0.697]], "relaxed_in": "r²SCAN", "starting_structure": "a calculated one from the Alexandria database"}, "values": {"is_altermagnet": false, "largest_spin_moment_within_a_sphere_μB": 3.11}, "ground_state": {"method": "r²SCAN", "program": "dft", "energy_above_hull_meV_per_atom": 60, "magnetic_order": "antiferromagnetic", "kind_of_order_is_decided_in_this_method": false}, "notes_on_the_results": {"notes": ["In the calculated order, spins are parallel out to 2.93 Å, and opposed in all of the Mn–Mn pairs at 3.21 Å and in none at 3.46 Å. The real crystal's pattern can be another.", "It isn't an altermagnet, since a translation takes one spin's atoms to the other's, which makes the two spins' bands the same at every k-point. None of the orders that were searched is one.", "The remaining notes are on the crystal's structure and ground state.", "The magnetic order is undecided, since the lowest states are too close to rank with confidence."]}}